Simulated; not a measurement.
{"formula": "Cs4IrH6", "space_group": "R-3c", "property": "orbital make-up of the electronic states", "method": {"name": "r²SCAN+rVV10, with Löwdin's projections of the states", "program": "our DFT code", "known_error": "In our tests on 61 crystals, our DFT code and VASP agreed within 0.05 eV on a centre and 1 point on a share nine times in ten, but another choice of orbitals often changes a share by 10 to 60% of itself, and typically moves a centre by 0.1 eV, or by 0.3 for an early metal's d and 0.7 for a metal's p."}, "notes": ["Our DFT code projects the states on free atoms' orbitals, made orthogonal by Löwdin's method, and our own script averages over energy, so counts and shares are approximate.", "A shell's centre is the mean energy of the middle 80% of its filled states, over all its element's atoms, and its marks are the means around their 10% and 90% points. Its count includes its share of the bonds, so a formally empty shell has one too.", "Energies are from the Fermi level, and states are counted down to −12 eV, or −17 for Cs 5p. A shell may have gaps between its marks, so its centre is a mean and needn't be a level. Weight in a distant band can pull a mark far out, and the centre too.", "Densities of states are of both spins, and are converged to about 5%, except beside narrow peaks and in dips. Those at the Fermi level are averaged over about 0.1 eV, so beside a steep edge they take in its tail.", "The empty d shell of Cs isn't projected on, though those of Ca, Sr and Ba are. So the other atoms' figures take in part of that weight, and can read up to about a fifth higher than they would beside one of those three.", "These states are calculated without spin–orbit coupling, which would split Cs 5p and Ir 5d."], "caution": "Some of these results are doubtful; see the notes after them.", "values": {"filled_shells": {"Cs 5p": {"electrons_per_atom": 6.0, "centre_eV": -10.82, "lower_mark_eV": -11.2, "upper_mark_eV": -10.4}, "Ir 5d": {"electrons_per_atom": 8.2, "centre_eV": -3.12, "lower_mark_eV": -6.0, "upper_mark_eV": -2.1}, "H 1s": {"electrons_per_atom": 1.4, "centre_eV": -4.37, "lower_mark_eV": -7.3, "upper_mark_eV": -3.2}}, "states_at_the_fermi_level_per_eV_per_atom": 0.2, "mean_states_per_eV_per_atom_in_ranges_from_the_fermi_level": {"−1.5 to 0 eV": 0.061, "−0.3 to 0 eV": 0.15, "0 to 0.3 eV": 0.31, "0 to 1.5 eV": 0.4}, "shares_at_the_fermi_level_percent": {"H 1s": 7, "Ir 5d": 2, "the rest": 91}, "states_at_the_fermi_level_per_eV_per_atom_of_its_element": {"Ir 5d": 0.038, "H 1s": 0.025}}, "structure": {"cell": {"a": 11.852, "c": 14.909}, "sites": [["Cs", "6a", 0, 0, 0.25], ["Cs", "18e", 0.433, 0, 0.25], ["Ir", "6b", 0, 0, 0], ["H", "36f", 0.0373, 0.1305, 0.4346]], "relaxed_in": "r²SCAN+rVV10", "starting_structure": "a calculated one from the Alexandria database"}, "ground_state": {"method": "r²SCAN+rVV10", "program": "our DFT code", "energy_above_hull_meV_per_atom": 60, "magnetic_order": "none"}, "notes_on_the_results": {"notes": ["Within 1.5 eV of the Fermi level the density of states, per eV and atom and averaged over about 0.1 eV, is highest (0.62) at +0.45 eV. It stays above half of that from +0.12 to +1.03 eV. Unaveraged, it is under 0.002, as in a gap or a very light band, from about −2.07 to −1.12 eV.", "The rest of the states lies in shells that aren't named, such as most elements' outer s, or in no orbital, as between the atoms. At the Fermi level it is so large that the named shells are a poor description. Most metals' empty p shells aren't projected on, so their neighbours' counts and shares take in part of that weight.", "The remaining notes are on the crystal's structure and ground state.", "The ground state's Fermi level lies about 1.1 eV above a gap of about 1.0 eV, with 2 electrons between them for every 22 atoms."]}, "run_times": {"this_property": ["Our DFT code, r²SCAN+rVV10 single point with density of states (22 atoms, 5×5×5 k-mesh, 8×8×8 k-mesh for the density of states): 21 s on 16 vCPUs (AMD EPYC)."]}}